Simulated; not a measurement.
{"formula": "AgSbF6", "space_group": "Ia-3", "property": "point defect", "of": {"defect": "Ag on Sb's site"}, "method": {"name": "r²SCAN supercell at one k-point, searched from several starting structures in PBEsol, corrected for its size, and set against HSE06's band edges", "program": "VASP 6.6.1, with our DFT code for the band edges and the permittivity, and pydefect 0.10.1 for the correction"}, "notes": ["The band edges are HSE06's, by our DFT code, 3.7 eV apart. Aligned by the mean electrostatic potential, HSE06's valence-band top lies 1.08 eV below r²SCAN's, and its conduction-band bottom 0.55 eV above r²SCAN's, whose gap is 2.10 eV with the supercell's settings. These values leave out spin–orbit coupling, which narrows the ground state's gap by 0.15 eV. Unless it is said below, a deep level stays put while those edges move, so its depth changes by that edge's shift.", "Each charge's spin was chosen at a k-point that splits degenerate levels, and in PBEsol unless another came close there, so a higher one may be the true one. Only the nearest neighbours are listed, so longer bonds may be left out.", "The remaining notes are on the crystal's structure and ground state.", "r²SCAN puts Cu's and Ag's filled d levels too high, so such a compound's gap is typically 1 to 2 eV too narrow, and can close.", "With spin–orbit coupling a gap in r²SCAN is usually too narrow, so it needn't be nearer the real one than the gap without."], "caution": "Some of these results are doubtful; see the notes after them.", "values": {"stable_charges": null, "transition_levels": null, "formation_energy_with_fermi_level_at_valence_band_top_eV": null, "formation_energy_with_fermi_level_in_mid_gap_eV": null}, "structure": {"cell": {"a": 9.72}, "sites": [["Ag", "8a", 0, 0, 0], ["Sb", "8b", 0.25, 0.25, 0.25], ["F", "48e", 0.1039, 0.1361, 0.3118]], "relaxed_in": "r²SCAN", "starting_structure": "a measured one from the Crystallography Open Database"}, "ground_state": {"method": "r²SCAN", "program": "our DFT code", "energy_above_hull_meV_per_atom": 0, "magnetic_order": "none"}, "notes_on_the_results": {"notes": ["Charges from 0 to −4 were calculated, in a supercell of 64 atoms whose images lie 9.7 Å apart. There, at one mean-value k-point, away from Γ, VASP relaxed 19 defect structures with PBEsol, and then, with r²SCAN, the best at each charge that the defect held. A relaxation stops, often at its first step in the second functional, once it is predicted to gain under 4 meV more in the first or 8 meV in the second, and that gain is counted. One that runs out of steps may have up to 50 meV left. The size correction (after Kumagai and Oba) uses a static permittivity taken as 10.2. In our DFT code's perturbation theory with r²SCAN a polar vibration is too near zero in frequency to fix the permittivity, and that vibration is taken as real and very soft.", "The defect's levels aren't settled, since at a charge of 0 and −2 a run didn't finish or didn't settle.", "The study goes on without counting those runs of the defect, so none of the numbers below is settled. As the Fermi level rises through the gap, the defect's charge goes from 0 to −1, then −2, then −3. (0/−1) lies 1.46 eV above the valence-band top and 2.27 eV below the conduction-band bottom. (−1/−2) lies 2.15 eV above the valence-band top and 1.58 eV below the conduction-band bottom. (−2/−3) lies 3.63 eV above the valence-band top and 0.10 eV below the conduction-band bottom.", "At a charge of −3, with one unpaired electron and 57% of the atoms' spin on one Ag, it has 6 F at 2.13 to 2.45 Å, where Sb had 6 F at 1.90 Å, and 2 Ag atoms have moved 1.1 Å towards the defect's site. At a charge of −2, with two unpaired electrons and 43% of the atoms' spin on one Ag, it has 6 F at 2.11 Å, where Sb had 6 F at 1.90 Å, and 2 Ag atoms have moved 1.0 to 1.1 Å towards the defect's site. At a charge of −1, with one unpaired electron and 64% of the atoms' spin on one Ag and two F, it has 6 F at 2.01 to 2.17 Å, where Sb had 6 F at 1.90 Å, and 2 Ag atoms have moved 1.0 Å towards the defect's site. At a charge of 0, it has 6 F at 2.01 Å, where Sb had 6 F at 1.90 Å.", "Formation energy, not settled: 0.57 eV with the Fermi level in mid-gap (0.98 eV at the valence-band top and −2.97 eV at the conduction-band bottom), under the conditions of growth that favour the defect most, with chemical potentials, counted from the elements at 0 K, of −1.80 eV for Ag and −9.44 eV for Sb, in equilibrium with solid Ag₃Sb₄F₂₄ from the Materials Project and solid AgF₂ from the Materials Project. Under the conditions that favour it least, it costs 5.59 eV more. Where the energy is below zero, the defect would form until it had moved the Fermi level.", "At a charge of −2 the defect can capture a hole from the valence-band top, which frees 2.15 eV. Its luminescence isn't settled, since its levels aren't, so these numbers are only for information. The atoms then move, by 2.5 amu^½ Å in mass-weighted distance, and give 0.78 eV to phonons, so the emission peaks at 1.37 eV. Of that relaxation, 0.61 eV is the correction for the cell's size, mostly for the ions' polarisation beyond it. The motion and its forces are only those within the cell. By the forces that set off that motion, the phonons' mean energy is 16 meV, and so the Huang–Rhys factor is 49. That makes the band 0.26 eV wide at half its height in the cold, and 0.48 eV at 300 K. The two states' parabolas cross 0.60 eV up, which is the classical barrier to capture without light. Any error in HSE06's gap passes into these energies.", "At a charge of 0 and −2 at least one starting structure didn't settle, or rearranged the whole cell, and is left out. Where Ag has a partly filled d or f shell, its levels are less sure, since r²SCAN misplaces such a shell. The spin isn't settled, since with three unpaired electrons the charge of −1 lies only about 0.14 eV higher than with one. No run was made at a positive charge, since the search stops where PBEsol shows no level of the defect's own for more holes, so such a state isn't ruled out. That near the conduction-band bottom, and at so high a charge, (−2/−3) may not lie in the gap at all, given the error of the correction for the cell's size.", "The remaining notes are on the crystal's structure and ground state.", "Learned potentials relaxed some other structures of this formula and put them higher, and DFT didn't calculate them, so one may still be lower.", "The ground state's band edges weren't searched for again with spin–orbit coupling, so its gap with that may be too wide."], "on_the_method": {"known_error": "This sort of defect wasn't checked systematically, but donors' levels deeper than 0.1 eV were 0.4 eV from measured ones on average, and anion vacancies' 0.6 eV; formation energies were 0.5 eV off for Schottky and Frenkel pairs, nearly all in halides, and a like calculation of neutral oxygen vacancies was 0.8 eV off."}}, "run_times": {"this_property": ["Our DFT code, r²SCAN single point (32 atoms, 5×5×5 k-mesh): 13 s on 16 vCPUs (Intel Xeon).", "Our DFT code, HSE06 single point (32 atoms, 3×3×3 k-mesh): 46 s on 16 vCPUs (Intel Xeon).", "Our DFT code, r²SCAN single point with band energies (32 atoms, 4×4×4 k-mesh, bands at 4 k-points): 21 s on 4 vCPUs (Intel Xeon).", "Our DFT code, r²SCAN DFPT Γ-point phonons, permittivity and Born charges with their ground state (32 atoms, 32 k-points, further k-points of its own for the field's response): 2.2 min on 16 vCPUs (AMD EPYC).", "pydefect, finite-size charge corrections, 20 runs: 1 to 3 s each on 4 vCPUs (AMD EPYC), summing to 49 s.", "Its runs, timed or not, include those on the perfect crystal, and any on an element, but not those behind its hull of competing phases."]}}